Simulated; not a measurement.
{"material": "NiAl(110) on CoSi(110) (FeSi structure)", "family": "metal films on silicides and a germanide", "design": {"metal": "NiAl(110)", "substrate": "CoSi(110)"}, "interface": "NiAl(110) on CoSi(110) (FeSi structure)", "metal_structure": "caesium chloride", "model": "A clean film on a clean face, at 0 K. It is strained to a common cell with at least six of its atoms to a layer, and never to a smaller one or a multiple of that, even where the two lattices match, so it usually meets the face at many different sites. The work of adhesion is the work to part them, or twice the metal's surface energy if that is less. The contact angle follows from it by the Young–Dupré equation.", "method": "r²SCAN+rVV10 with PAW at 450 eV, in the DFT code. The learned potential PET-MAD searched for the face's reconstruction and the film's placing, and DFT relaxed the lowest that it found, with the ceramic's lower half held and the film's outer layers rigid. There is no dipole correction. Each material's crystal and surface energy, and an insulator's band edges, were calculated once beforehand, and aren't among this design's timed runs.", "check_against_measurements": {"summary": "No measurement of wetting was found for these crystals, so the values are unchecked. On insulating oxides and halides, the same method's changes were 0.73 J/m² off, against 0.84 for predicting none.", "properties": {}}, "warnings": ["The film is perfectly ordered, and none of its elements is let gather at a face. Its contact angle is only formal."], "work_of_adhesion_J_per_m2": 2.97, "work_to_part_J_per_m2": 2.97, "work_to_part_before_sides_relax_J_per_m2": 3.56, "work_to_part_by_PET_MAD_J_per_m2": 2.43, "given_back_as_sides_relax_J_per_m2": {"film": 0.38, "ceramic": 0.21}, "contact_angle_degrees": 61, "metal_surface_energy_J_per_m2": 2.0, "ceramic_surface_energy_mean_of_both_faces_J_per_m2": 2.45, "first_layer_above_highest_ceramic_atom_angstrom": 1.56, "first_layer_to_nearest_ceramic_atom": {"Al–Si": {"least_angstrom": 2.32, "mean_angstrom": 2.51, "film_atoms": 9, "film_atoms_near_the_least": 8, "near_means_within_angstrom": 0.35}, "Al–Co": {"least_angstrom": 2.44, "mean_angstrom": 2.61, "film_atoms": 9, "film_atoms_near_the_least": 8, "near_means_within_angstrom": 0.35}, "Ni–Si": {"least_angstrom": 2.13, "mean_angstrom": 2.31, "film_atoms": 9, "film_atoms_near_the_least": 8, "near_means_within_angstrom": 0.35}, "Ni–Co": {"least_angstrom": 2.55, "mean_angstrom": 2.74, "film_atoms": 9, "film_atoms_near_the_least": 9, "near_means_within_angstrom": 0.35}}, "in_the_top_angstrom_of_a_cell_of_the_bare_face": "2 Si and 1 Co", "area_angstrom2": 108.3, "film_principal_strains": [0.021, 0.021], "angle_as_laid_between_film_shortest_in_plane_bond_and_face_shortest_repeat_degrees": 15.8, "k_mesh": [3, 2, 1], "crystals": ["CoSi is indexed in P213, with a = 4.376 Å, as DFT relaxed it. It started from the Crystallography Open Database's entry 1010036, which PET-MAD relaxed first.", "NiAl is indexed in Pm-3m, with a = 2.857 Å, as DFT relaxed it. It started from the Crystallography Open Database's entry 9008802, which PET-MAD relaxed first."], "structure_relaxed_by_PET_MAD": {"cell_angstrom": [[0.0, 8.751, 0.0], [-12.376, 0.0, 0.0], [0.0, 0.0, 27.372]], "elements": ["Si", "Si", "Si", "Si", "Co", "Co", "Co", "Co", "Si", "Si", "Si", "Si", "Co", "Co", "Co", "Co", "Co", "Co", "Co", "Co", "Co", "Co", "Co", "Co", "Si", "Si", "Si", "Si", "Si", "Si", "Si", "Si", "Si", "Si", "Si", "Si", "Co", "Co", "Co", "Co", "Si", "Si", "Si", "Si", "Co", "Co", "Co", "Co", "Co", "Co", "Co", "Co", "Co", "Co", "Co", "Co", "Si", "Si", "Si", "Si", "Si", "Si", "Si", "Si", "Si", "Si", "Si", "Si", "Co", "Co", "Co", "Co", "Si", "Si", "Si", "Si", "Co", "Co", "Co", "Co", "Co", "Co", "Co", "Co", "Co", "Co", "Co", "Co", "Si", "Si", "Si", "Si", "Si", "Si", "Si", "Si", "Al", "Al", "Al", "Al", "Al", "Al", "Al", "Al", "Al", "Ni", "Ni", "Ni", "Ni", "Ni", "Ni", "Ni", "Ni", "Ni", "Al", "Al", "Al", "Al", "Al", "Al", "Al", "Al", "Al", "Ni", "Ni", "Ni", "Ni", "Ni", "Ni", "Ni", "Ni", "Ni", "Al", "Al", "Al", "Al", "Al", "Al", "Al", "Al", "Al", "Ni", "Ni", "Ni", "Ni", "Ni", "Ni", "Ni", "Ni", "Ni", "Al", "Al", "Al", "Al", "Al", "Al", "Al", "Al", "Al", "Ni", "Ni", "Ni", "Ni", "Ni", "Ni", "Ni", "Ni", "Ni"], "positions_angstrom": [[-2.959, 2.656, 5.5], [-9.147, 2.656, 5.5], [-2.959, 7.032, 5.5], [-9.147, 7.032, 5.5], [-2.418, 0.489, 6.094], [-8.607, 0.489, 6.094], [-2.418, 4.865, 6.094], [-8.607, 4.865, 6.094], [-0.535, 1.741, 6.042], [-6.723, 1.741, 6.042], [-0.535, 6.117, 6.042], [-6.723, 6.117, 6.042], [-0.067, 3.885, 6.728], [-6.255, 3.885, 6.728], [-0.067, 8.261, 6.728], [-6.255, 8.261, 6.728], [-4.607, 1.748, 6.892], [-10.795, 1.748, 6.892], [-4.607, 6.123, 6.892], [-10.795, 6.123, 6.892], [-2.205, 2.664, 7.656], [-8.393, 2.664, 7.656], [-2.205, 7.04, 7.656], [-8.393, 7.04, 7.656], [-4.101, 3.984, 7.426], [-10.289, 3.984, 7.426], [-4.101, 8.36, 7.426], [-10.289, 8.36, 7.426], [-1.541, 0.422, 8.167], [-7.729, 0.422, 8.167], [-1.541, 4.798, 8.167], [-7.729, 4.798, 8.167], [-12.348, 2.6, 8.536], [-6.16, 2.6, 8.536], [-12.348, 6.976, 8.536], [-6.16, 6.976, 8.536], [-5.522, 0.472, 9.136], [-11.71, 0.472, 9.136], [-5.522, 4.848, 9.136], [-11.71, 4.848, 9.136], [-3.682, 1.784, 9.112], [-9.87, 1.784, 9.112], [-3.682, 6.16, 9.112], [-9.87, 6.16, 9.112], [-3.094, 3.92, 9.768], [-9.282, 3.92, 9.768], [-3.094, 8.296, 9.768], [-9.282, 8.296, 9.768], [-1.532, 1.741, 10.026], [-7.731, 1.725, 10.037], [-1.537, 6.119, 10.031], [-7.727, 6.104, 10.026], [-5.293, 2.636, 10.653], [-11.472, 2.665, 10.684], [-5.29, 7.035, 10.665], [-11.478, 7.03, 10.668], [-0.958, 3.983, 10.664], [-7.151, 3.957, 10.641], [-0.956, 8.351, 10.669], [-7.153, 8.343, 10.667], [-4.661, 0.436, 11.257], [-10.837, 0.417, 11.292], [-4.642, 4.81, 11.255], [-10.849, 4.805, 11.267], [-3.128, 2.625, 11.617], [-9.29, 2.571, 11.675], [-3.098, 7.018, 11.661], [-9.305, 6.954, 11.631], [-2.455, 0.502, 12.139], [-8.627, 0.432, 12.207], [-2.45, 4.879, 12.127], [-8.64, 4.812, 12.156], [-0.527, 1.836, 12.243], [-6.758, 1.777, 12.29], [-0.548, 6.208, 12.306], [-6.72, 6.153, 12.234], [-0.019, 3.96, 12.921], [-6.161, 3.907, 12.768], [0.005, 8.31, 12.883], [-6.168, 8.28, 12.834], [-4.641, 1.772, 13.152], [-10.812, 1.652, 13.206], [-4.608, 6.128, 13.144], [-10.792, 6.043, 13.168], [-2.22, 2.768, 13.687], [-8.348, 2.644, 13.798], [-2.198, 7.215, 13.826], [-8.37, 6.908, 13.714], [-4.132, 3.991, 13.785], [-10.278, 3.886, 13.733], [-4.101, 8.439, 13.73], [-10.267, 8.197, 13.856], [-1.489, 0.708, 14.122], [-7.681, 0.263, 14.253], [-1.637, 4.94, 14.147], [-7.58, 4.806, 14.138], [-2.765, 12.283, 15.957], [-1.275, 8.199, 16.071], [0.234, 13.241, 15.732], [-5.505, 11.277, 15.628], [-3.904, 7.084, 15.77], [-8.205, 10.447, 16.054], [-6.842, 15.388, 15.748], [-11.024, 9.566, 15.794], [-9.54, 14.378, 15.698], [-1.794, 14.656, 16.083], [-0.769, 10.773, 15.871], [0.85, 7.036, 15.811], [-4.994, 13.652, 15.76], [-3.315, 9.854, 15.623], [-7.515, 12.721, 16.108], [-5.674, 8.859, 15.46], [-10.132, 11.881, 15.863], [-9.02, 8.044, 15.915], [-3.405, 14.165, 17.86], [-2.036, 10.307, 17.852], [-0.505, 15.187, 17.932], [-6.101, 13.286, 17.9], [-4.713, 9.34, 17.732], [-8.892, 12.297, 17.953], [-7.454, 8.427, 17.827], [0.748, 11.34, 17.824], [-10.256, 7.423, 17.874], [-1.276, 12.765, 17.832], [0.104, 8.923, 17.859], [-10.869, 13.742, 17.795], [-4.111, 11.764, 17.852], [-2.705, 7.808, 17.898], [-6.744, 10.853, 17.885], [-5.428, 6.945, 17.746], [-9.59, 9.837, 17.86], [-8.175, 14.77, 17.824], [-2.672, 12.278, 19.852], [-1.297, 8.389, 19.852], [0.078, 13.25, 19.852], [-5.422, 11.306, 19.852], [-4.047, 7.416, 19.852], [-8.172, 10.333, 19.852], [-6.797, 15.195, 19.852], [-10.923, 9.361, 19.852], [-9.548, 14.223, 19.852], [-1.984, 14.709, 19.852], [-0.609, 10.82, 19.852], [0.766, 6.93, 19.852], [-4.735, 13.737, 19.852], [-3.36, 9.847, 19.852], [-7.485, 12.764, 19.852], [-6.11, 8.875, 19.852], [-10.235, 11.792, 19.852], [-8.86, 7.902, 19.852], [-3.36, 14.223, 21.872], [-1.984, 10.333, 21.872], [-0.609, 15.195, 21.872], [-6.11, 13.25, 21.872], [-4.735, 9.361, 21.872], [-8.86, 12.278, 21.872], [-7.485, 8.389, 21.872], [0.766, 11.306, 21.872], [-10.235, 7.416, 21.872], [-1.297, 12.764, 21.872], [0.078, 8.875, 21.872], [-10.923, 13.737, 21.872], [-4.047, 11.792, 21.872], [-2.672, 7.902, 21.872], [-6.797, 10.82, 21.872], [-5.422, 6.93, 21.872], [-9.548, 9.847, 21.872], [-8.172, 14.709, 21.872]]}, "structure_relaxed_by_DFT": {"cell_angstrom": [[0.0, 8.751, 0.0], [-12.376, 0.0, 0.0], [0.0, 0.0, 27.372]], "elements": ["Si", "Si", "Si", "Si", "Co", "Co", "Co", "Co", "Si", "Si", "Si", "Si", "Co", "Co", "Co", "Co", "Co", "Co", "Co", "Co", "Co", "Co", "Co", "Co", "Si", "Si", "Si", "Si", "Si", "Si", "Si", "Si", "Si", "Si", "Si", "Si", "Co", "Co", "Co", "Co", "Si", "Si", "Si", "Si", "Co", "Co", "Co", "Co", "Co", "Co", "Co", "Co", "Co", "Co", "Co", "Co", "Si", "Si", "Si", "Si", "Si", "Si", "Si", "Si", "Si", "Si", "Si", "Si", "Co", "Co", "Co", "Co", "Si", "Si", "Si", "Si", "Co", "Co", "Co", "Co", "Co", "Co", "Co", "Co", "Co", "Co", "Co", "Co", "Si", "Si", "Si", "Si", "Si", "Si", "Si", "Si", "Al", "Al", "Al", "Al", "Al", "Al", "Al", "Al", "Al", "Ni", "Ni", "Ni", "Ni", "Ni", "Ni", "Ni", "Ni", "Ni", "Al", "Al", "Al", "Al", "Al", "Al", "Al", "Al", "Al", "Ni", "Ni", "Ni", "Ni", "Ni", "Ni", "Ni", "Ni", "Ni", "Al", "Al", "Al", "Al", "Al", "Al", "Al", "Al", "Al", "Ni", "Ni", "Ni", "Ni", "Ni", "Ni", "Ni", "Ni", "Ni", "Al", "Al", "Al", "Al", "Al", "Al", "Al", "Al", "Al", "Ni", "Ni", "Ni", "Ni", "Ni", "Ni", "Ni", "Ni", "Ni"], "positions_angstrom": [[-2.959, 2.656, 5.5], [-9.147, 2.656, 5.5], [-2.959, 7.032, 5.5], [-9.147, 7.032, 5.5], [-2.418, 0.489, 6.094], [-8.607, 0.489, 6.094], [-2.418, 4.865, 6.094], [-8.607, 4.865, 6.094], [-0.535, 1.741, 6.042], [-6.723, 1.741, 6.042], [-0.535, 6.117, 6.042], [-6.723, 6.117, 6.042], [-0.067, 3.885, 6.728], [-6.255, 3.885, 6.728], [-0.067, 8.261, 6.728], [-6.255, 8.261, 6.728], [-4.607, 1.748, 6.892], [-10.795, 1.748, 6.892], [-4.607, 6.123, 6.892], [-10.795, 6.123, 6.892], [-2.205, 2.664, 7.656], [-8.393, 2.664, 7.656], [-2.205, 7.04, 7.656], [-8.393, 7.04, 7.656], [-4.101, 3.984, 7.426], [-10.289, 3.984, 7.426], [-4.101, 8.36, 7.426], [-10.289, 8.36, 7.426], [-1.541, 0.422, 8.167], [-7.729, 0.422, 8.167], [-1.541, 4.798, 8.167], [-7.729, 4.798, 8.167], [-12.348, 2.6, 8.536], [-6.16, 2.6, 8.536], [-12.348, 6.976, 8.536], [-6.16, 6.976, 8.536], [-5.522, 0.472, 9.136], [-11.71, 0.472, 9.136], [-5.522, 4.848, 9.136], [-11.71, 4.848, 9.136], [-3.682, 1.784, 9.112], [-9.87, 1.784, 9.112], [-3.682, 6.16, 9.112], [-9.87, 6.16, 9.112], [-3.094, 3.92, 9.768], [-9.282, 3.92, 9.768], [-3.094, 8.296, 9.768], [-9.282, 8.296, 9.768], [-1.535, 1.751, 10.036], [-7.731, 1.731, 10.047], [-1.538, 6.132, 10.041], [-7.73, 6.11, 10.036], [-5.294, 2.641, 10.661], [-11.469, 2.668, 10.686], [-5.29, 7.038, 10.667], [-11.477, 7.033, 10.667], [-0.962, 3.987, 10.66], [-7.153, 3.959, 10.641], [-0.956, 8.362, 10.668], [-7.158, 8.343, 10.665], [-4.668, 0.44, 11.256], [-10.838, 0.414, 11.286], [-4.653, 4.81, 11.255], [-10.853, 4.809, 11.262], [-3.13, 2.628, 11.621], [-9.286, 2.562, 11.659], [-3.106, 7.014, 11.653], [-9.309, 6.952, 11.625], [-2.469, 0.502, 12.133], [-8.633, 0.419, 12.206], [-2.464, 4.878, 12.121], [-8.651, 4.805, 12.146], [-0.525, 1.836, 12.24], [-6.764, 1.772, 12.295], [-0.55, 6.216, 12.283], [-6.722, 6.148, 12.234], [-0.018, 3.969, 12.911], [-6.171, 3.902, 12.789], [-0.007, 8.322, 12.891], [-6.17, 8.268, 12.832], [-4.646, 1.773, 13.158], [-10.802, 1.646, 13.191], [-4.606, 6.124, 13.139], [-10.792, 6.038, 13.179], [-2.206, 2.786, 13.687], [-8.372, 2.643, 13.79], [-2.205, 7.218, 13.812], [-8.38, 6.895, 13.714], [-4.132, 3.994, 13.774], [-10.296, 3.884, 13.718], [-4.111, 8.44, 13.717], [-10.273, 8.199, 13.834], [-1.533, 0.713, 14.11], [-7.689, 0.251, 14.244], [-1.639, 4.956, 14.128], [-7.633, 4.798, 14.118], [-2.768, 12.291, 15.945], [-1.28, 8.198, 16.042], [0.218, 13.222, 15.704], [-5.498, 11.283, 15.624], [-3.902, 7.113, 15.766], [-8.198, 10.438, 16.031], [-6.856, 15.386, 15.719], [-11.036, 9.577, 15.752], [-9.555, 14.38, 15.683], [-1.814, 14.661, 16.064], [-0.819, 10.756, 15.864], [0.839, 7.038, 15.752], [-4.971, 13.674, 15.744], [-3.337, 9.882, 15.588], [-7.503, 12.712, 16.073], [-5.685, 8.856, 15.437], [-10.119, 11.886, 15.847], [-9.035, 8.026, 15.905], [-3.413, 14.159, 17.818], [-2.057, 10.302, 17.816], [-0.5, 15.174, 17.884], [-6.107, 13.305, 17.848], [-4.712, 9.332, 17.687], [-8.89, 12.299, 17.906], [-7.452, 8.433, 17.772], [0.742, 11.339, 17.768], [-10.272, 7.427, 17.831], [-1.273, 12.756, 17.789], [0.095, 8.927, 17.81], [-10.863, 13.74, 17.734], [-4.138, 11.756, 17.808], [-2.687, 7.789, 17.876], [-6.736, 10.869, 17.848], [-5.432, 6.951, 17.692], [-9.61, 9.84, 17.807], [-8.2, 14.777, 17.771], [-2.674, 12.274, 19.794], [-1.299, 8.384, 19.794], [0.076, 13.246, 19.794], [-5.424, 11.301, 19.794], [-4.049, 7.412, 19.794], [-8.174, 10.329, 19.794], [-6.799, 15.191, 19.794], [-10.925, 9.356, 19.794], [-9.55, 14.218, 19.794], [-1.986, 14.705, 19.794], [-0.611, 10.815, 19.794], [0.764, 6.926, 19.794], [-4.737, 13.732, 19.794], [-3.362, 9.843, 19.794], [-7.487, 12.76, 19.794], [-6.112, 8.87, 19.794], [-10.237, 11.788, 19.794], [-8.862, 7.898, 19.794], [-3.362, 14.218, 21.814], [-1.986, 10.329, 21.814], [-0.611, 15.191, 21.814], [-6.112, 13.246, 21.814], [-4.737, 9.357, 21.814], [-8.862, 12.274, 21.814], [-7.487, 8.384, 21.814], [0.764, 11.301, 21.814], [-10.237, 7.412, 21.814], [-1.299, 12.76, 21.814], [0.076, 8.87, 21.814], [-10.925, 13.732, 21.814], [-4.049, 11.787, 21.814], [-2.674, 7.898, 21.814], [-6.799, 10.815, 21.814], [-5.424, 6.926, 21.814], [-9.55, 9.843, 21.814], [-8.174, 14.705, 21.814]]}, "run_times": ["search of a film's placings with PET-MAD (168 atoms): 128 s on 16 vCPUs (AMD EPYC).", "r²SCAN+rVV10 relaxation of a slab, 5 runs (72 to 168 atoms): 55 to 335 s each on 16 vCPUs (AMD EPYC, Intel Xeon)."]}